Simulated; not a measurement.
{"material": "amorphous SiO₂/largely crystalline HfO₂ with an oxide layer of 50% In and 50% Th", "family": "dipole layers between amorphous silica and largely crystalline hafnia", "design": {"dopant": "Th", "codopant": "In", "share": 50}, "added_cations_1e14_per_cm2": {"In": 3.63, "Th": 3.63}, "method": "Learned potentials made this structure. NEP89 quenched the two films, and PET-MAD relaxed them, and then, with every mass set to 25 u, melted the middle of the stack at 5000 K, held it at 3200 K for 4.5 ps, cooled it to 1400 K in 9 ps and then to 100 K, and relaxed it. r²SCAN at 500 eV (PAW, Γ point, dipole correction) then relaxed it for up to 12 steps, towards 0.12 eV/Å. Atoms tagged 0 stayed where the potentials put them, and those tagged 2 moved as one body. The undoped stacks' and crystalline oxides' values were calculated beforehand in the DFT code, with the same PAW files. A threshold shift is the vacuum step of a blank, which is the same stack with a layer of HfO₂, less this stack's.", "check_against_measurements": "This method missed its check: for six elements, differences between mean shifts were 0.32 V off, where 0.25 was allowed and predicting no change gives 0.44. That supports a large change's direction, and not its size. The other quantities are unchecked. No measured shift was compared for In. No measured shift was compared for Th.", "limits": "There is no silicon channel, gate metal or fixed charge, and the layer was put at the interface by hand. The potentials have no explicit long-range electrostatics. PET-MAD's energies favour large dipoles more than r²SCAN's do, so it probably exaggerates differences between layers. The slab's free faces can set its gap. The melt's height is fixed by an assumed volume for each oxide, which the added thickness mostly repeats.", "note": "This is one small glass. Its step scatters from glass to glass by 0.6 to 1.2 V, depending on the layer, so only the mean of many is a prediction. A state's shares are as the DFT code divides it among the atoms, and another division would give other shares.", "zero_of_the_shifts": "The blank only adds HfO₂ to HfO₂, which should shift nothing, yet its vacuum step lies 0.26 ± 0.05 V from that of the stack with no layer, for an unknown cause. So the zero of these shifts is unsure by about that much, and those from the blank were mostly more negative than the measured ones. This layer's mean shift is negative from the blank and positive from the stack with no layer, so the calculation doesn't show which way it moves a threshold.", "threshold_shift_of_all_cells_V": {"mean": -0.2, "standard_error": 0.065, "cells": 126, "mean_from_the_stack_with_no_layer": 0.063}, "r2SCAN": {"vacuum_step_hafnia_less_silica_eV": -2.671, "slab_gap_eV": 3.2, "highest_filled_state_shares": {"O": 0.95, "Si": 0.02, "Hf": 0.0, "In": 0.02, "Th": 0.0}, "lowest_empty_state_shares": {"O": 0.47, "Si": 0.0, "Hf": 0.53, "In": 0.0, "Th": 0.0}, "threshold_shift_V": 0.996, "largest_force_left_eV_per_angstrom": 0.117, "dopants": {"In": {"effective_coordination_number": 4.45, "oxygen_bond_angstrom": 2.106, "share_of_its_oxygens_on_Si": 0.56, "share_of_its_oxygens_on_Hf": 0.56}, "Th": {"effective_coordination_number": 5.38, "oxygen_bond_angstrom": 2.341, "share_of_its_oxygens_on_Si": 0.32, "share_of_its_oxygens_on_Hf": 0.58}}, "Si_O_Si_bridges": 40, "oxygens_on_one_Si": 16, "O_O_bonds": 0}, "structure_from_the_learned_potentials": {"cell_angstrom": [10.5, 10.5, 30.0], "elements": "O O O Si O O O Si Si Si O O O O Si O O O O O O O O O O Si Si O O O Si Si O Si O O Si O O O Si Si Si O Si O O Si O O O O O O O O Si O Si O O Si Si O Si O Si Si O Si O O O Hf O O Hf O O Hf O O O Hf O O Hf Hf Hf O O Hf Hf O O O Hf Hf O O O O O O O Hf O Hf Hf Hf O O O O O O O Hf O O Hf O O Hf O Hf O O O Hf Hf O Hf O O O O O O O O Hf Hf O O O O O O In Th O O Th O In O O O In O In Th O O Th", "tags": "1001110110101101100000101001101011100010000010100111001000101100001101112212211111121222211122112122221221111212122211112211211111112121122221211111111111111111111111", "positions_angstrom": [[3.278, 3.494, 16.342], [8.244, 7.063, 5.368], [1.873, 1.411, 7.187], [1.89, 6.55, 14.771], [3.063, 6.613, 15.955], [2.306, 6.41, 10.469], [1.326, 9.439, 7.456], [6.861, 6.209, 11.05], [0.158, 3.029, 9.598], [7.905, 9.722, 8.664], [4.46, 3.782, 13.445], [9.821, 8.393, 6.646], [5.874, 7.502, 10.868], [1.761, 3.439, 9.435], [4.308, 3.884, 6.577], [0.237, 0.682, 13.23], [5.797, 2.288, 11.854], [9.495, 9.501, 8.993], [7.973, 9.884, 5.453], [5.726, 4.216, 5.853], [7.394, 2.097, 5.72], [3.8, 10.243, 7.682], [6.707, 2.444, 15.111], [7.485, 3.846, 7.77], [7.394, 5.817, 9.568], [7.238, 3.66, 6.157], [0.405, 1.994, 6.937], [0.11, 2.06, 10.9], [8.076, 6.56, 12.041], [1.698, 5.361, 7.923], [6.006, 9.103, 11.059], [2.68, 9.256, 8.304], [3.917, 3.913, 10.801], [2.921, 9.877, 11.273], [7.616, 3.327, 17.264], [7.784, 0.582, 7.783], [1.443, 4.853, 6.393], [3.001, 4.612, 5.882], [1.362, 3.057, 12.894], [8.394, 4.509, 5.378], [8.338, 4.94, 8.628], [3.43, 1.327, 7.577], [1.965, 6.646, 8.862], [0.536, 7.417, 8.92], [7.217, 9.14, 13.902], [4.382, 4.26, 8.18], [9.534, 4.233, 9.583], [0.031, 8.687, 8.049], [7.431, 8.528, 7.625], [2.334, 9.727, 9.789], [2.397, 0.805, 11.824], [6.089, 5.042, 15.907], [0.649, 3.451, 6.3], [0.347, 5.81, 5.59], [6.863, 9.771, 9.868], [4.195, 2.248, 6.49], [9.213, 5.822, 5.905], [9.158, 5.789, 7.532], [5.07, 3.742, 11.93], [9.852, 1.128, 6.056], [6.869, 9.44, 12.37], [1.015, 1.655, 12.197], [8.248, 0.815, 6.229], [3.086, 7.684, 8.244], [8.273, 8.459, 6.21], [10.147, 2.132, 8.332], [1.881, 7.032, 11.947], [3.424, 3.449, 9.362], [3.798, 1.894, 9.049], [7.215, 3.825, 15.762], [2.325, 8.605, 12.081], [6.083, 4.973, 11.708], [9.27, 1.05, 22.356], [5.346, 9.886, 23.057], [1.735, 8.128, 18.855], [4.072, 2.744, 24.254], [5.545, 6.207, 22.744], [3.269, 9.679, 16.631], [9.621, 7.932, 21.974], [1.157, 5.021, 19.344], [10.045, 5.758, 20.382], [8.846, 9.069, 14.127], [3.078, 5.593, 18.594], [2.965, 7.77, 24.001], [8.937, 6.824, 16.405], [1.178, 4.42, 22.561], [5.439, 2.674, 22.714], [7.899, 1.007, 23.892], [0.508, 6.416, 22.544], [4.547, 9.794, 11.254], [1.295, 1.32, 16.309], [7.145, 0.576, 16.514], [2.725, 4.423, 23.864], [3.526, 9.724, 24.449], [9.105, 3.964, 22.127], [7.318, 6.79, 21.666], [0.107, 2.618, 22.821], [2.445, 1.426, 20.575], [6.145, 8.155, 23.546], [6.994, 5.994, 24.241], [3.932, 4.327, 22.218], [6.46, 4.392, 22.337], [5.194, 7.064, 17.625], [8.859, 9.528, 23.854], [1.271, 8.365, 23.091], [3.272, 8.024, 17.598], [0.511, 6.139, 17.827], [6.126, 7.653, 19.691], [6.392, 2.637, 18.775], [8.12, 7.629, 23.416], [0.142, 3.59, 18.139], [9.268, 2.677, 24.374], [5.098, 6.178, 20.654], [1.594, 2.753, 24.426], [1.696, 6.178, 24.305], [1.249, 0.761, 22.886], [2.41, 3.53, 20.05], [8.149, 5.148, 20.599], [5.343, 1.348, 17.405], [7.748, 8.796, 19.363], [10.357, 9.857, 22.293], [3.999, 7.797, 22.343], [10.424, 9.634, 17.452], [4.131, 4.475, 20.143], [6.283, 0.064, 24.632], [3.327, 1.175, 16.723], [6.125, 9.31, 21.132], [0.89, 7.829, 14.878], [3.652, 1.355, 14.729], [2.716, 8.227, 20.624], [4.265, 5.096, 16.908], [7.655, 0.94, 18.772], [8.031, 4.32, 23.739], [7.216, 9.196, 16.873], [6.562, 0.946, 22.328], [1.9, 9.958, 20.931], [0.96, 5.202, 14.98], [6.793, 2.759, 24.222], [9.424, 6.053, 23.752], [3.949, 0.948, 22.378], [4.15, 6.035, 24.263], [7.737, 10.43, 20.459], [2.825, 1.143, 24.025], [1.928, 6.403, 20.979], [6.799, 7.636, 14.354], [5.225, 4.229, 18.433], [2.394, 1.134, 18.668], [7.585, 6.292, 19.012], [9.698, 10.03, 20.335], [2.663, 3.307, 14.342], [0.201, 10.148, 15.114], [2.609, 6.375, 13.303], [8.543, 4.495, 15.054], [9.689, 7.87, 18.5], [4.238, 8.56, 19.373], [10.001, 4.839, 16.54], [9.083, 0.994, 16.283], [7.706, 3.368, 19.998], [0.316, 6.838, 12.265], [6.876, 7.178, 16.376], [5.017, 2.596, 20.477], [5.438, 1.59, 13.705], [9.275, 6.697, 13.796], [0.587, 1.985, 20.713], [6.488, 10.42, 14.631], [10.424, 1.32, 18.24]]}, "structure_after_r2SCAN": {"cell_angstrom": [10.5, 10.5, 30.0], "elements": "O O O Si O O O Si Si Si O O O O Si O O O O O O O O O O Si Si O O O Si Si O Si O O Si O O O Si Si Si O Si O O Si O O O O O O O O Si O Si O O Si Si O Si O Si Si O Si O O O Hf O O Hf O O Hf O O O Hf O O Hf Hf Hf O O Hf Hf O O O Hf Hf O O O O O O O Hf O Hf Hf Hf O O O O O O O Hf O O Hf O O Hf O Hf O O O Hf Hf O Hf O O O O O O O O Hf Hf O O O O O O In Th O O Th O In O O O In O In Th O O Th", "tags": "1001110110101101100000101001101011100010000010100111001000101100001101112212211111121222211122112122221221111212122211112211211111112121122221211111111111111111111111", "positions_angstrom": [[3.548, 3.467, 16.321], [8.244, 7.063, 5.368], [1.873, 1.411, 7.187], [2.112, 6.549, 14.721], [3.318, 6.61, 15.879], [2.384, 6.413, 10.442], [1.326, 9.439, 7.456], [6.876, 6.232, 11.038], [0.165, 3.042, 9.589], [7.905, 9.722, 8.664], [4.539, 3.773, 13.45], [9.821, 8.393, 6.646], [5.897, 7.532, 10.885], [1.772, 3.452, 9.434], [4.308, 3.884, 6.577], [0.266, 0.698, 13.2], [5.895, 2.335, 11.822], [9.495, 9.501, 8.993], [7.973, 9.884, 5.453], [5.726, 4.216, 5.853], [7.394, 2.097, 5.72], [3.8, 10.243, 7.682], [6.949, 2.442, 15.034], [7.485, 3.846, 7.77], [7.39, 5.826, 9.558], [7.238, 3.66, 6.157], [0.405, 1.994, 6.937], [0.134, 2.099, 10.911], [8.121, 6.582, 11.997], [1.698, 5.361, 7.923], [6.037, 9.128, 11.073], [2.68, 9.256, 8.304], [3.944, 3.896, 10.805], [2.965, 9.91, 11.259], [7.862, 3.328, 17.193], [7.784, 0.582, 7.783], [1.443, 4.853, 6.393], [3.001, 4.612, 5.882], [1.438, 3.05, 12.922], [8.394, 4.509, 5.378], [8.338, 4.94, 8.628], [3.43, 1.327, 7.577], [1.965, 6.646, 8.862], [0.536, 7.417, 8.92], [7.356, 9.128, 13.884], [4.382, 4.26, 8.18], [9.536, 4.242, 9.582], [0.031, 8.687, 8.049], [7.431, 8.528, 7.625], [2.354, 9.743, 9.79], [2.435, 0.826, 11.821], [6.346, 5.034, 15.826], [0.649, 3.451, 6.3], [0.347, 5.81, 5.59], [6.893, 9.787, 9.886], [4.195, 2.248, 6.49], [9.213, 5.822, 5.905], [9.158, 5.789, 7.532], [5.112, 3.758, 11.921], [9.852, 1.128, 6.056], [6.904, 9.466, 12.386], [1.054, 1.678, 12.186], [8.248, 0.815, 6.229], [3.086, 7.684, 8.244], [8.273, 8.459, 6.21], [10.147, 2.132, 8.332], [2.02, 7.04, 11.918], [3.436, 3.449, 9.363], [3.798, 1.894, 9.049], [7.468, 3.817, 15.685], [2.397, 8.627, 12.073], [6.087, 5.02, 11.717], [9.601, 1.141, 22.29], [5.678, 9.978, 22.991], [1.983, 8.176, 18.849], [4.404, 2.835, 24.188], [5.877, 6.298, 22.678], [3.532, 9.651, 16.625], [9.962, 8.029, 21.904], [1.462, 5.108, 19.248], [10.336, 5.855, 20.26], [8.991, 9.025, 14.054], [3.38, 5.701, 18.511], [3.297, 7.861, 23.935], [9.197, 6.826, 16.342], [1.509, 4.511, 22.495], [5.771, 2.765, 22.648], [8.231, 1.098, 23.826], [0.84, 6.507, 22.478], [4.59, 9.84, 11.257], [1.551, 1.317, 16.224], [7.394, 0.58, 16.493], [3.057, 4.514, 23.798], [3.858, 9.816, 24.383], [9.427, 4.066, 22.056], [7.668, 6.872, 21.616], [0.439, 2.709, 22.755], [2.779, 1.546, 20.498], [6.476, 8.247, 23.48], [7.326, 6.086, 24.176], [4.263, 4.418, 22.153], [6.792, 4.484, 22.271], [5.468, 7.103, 17.572], [9.191, 9.619, 23.789], [1.603, 8.456, 23.025], [3.508, 7.978, 17.56], [0.826, 6.203, 17.714], [6.411, 7.75, 19.584], [6.654, 2.688, 18.727], [8.452, 7.72, 23.35], [0.439, 3.65, 18.075], [9.6, 2.768, 24.308], [5.471, 6.255, 20.584], [1.926, 2.844, 24.36], [2.027, 6.27, 24.239], [1.581, 0.852, 22.82], [2.726, 3.63, 19.944], [8.443, 5.235, 20.52], [5.606, 1.366, 17.373], [8.086, 8.847, 19.396], [10.688, 9.948, 22.227], [4.331, 7.888, 22.277], [10.709, 9.675, 17.383], [4.431, 4.587, 20.067], [6.615, 0.155, 24.566], [3.603, 1.14, 16.679], [6.392, 9.408, 21.057], [1.116, 7.826, 14.845], [3.866, 1.304, 14.688], [3.0, 8.324, 20.573], [4.524, 5.086, 16.793], [7.912, 0.983, 18.751], [8.363, 4.412, 23.674], [7.549, 9.2, 16.904], [6.894, 1.037, 22.262], [2.232, 10.073, 20.873], [1.233, 5.173, 14.951], [7.125, 2.851, 24.156], [9.756, 6.144, 23.686], [4.281, 1.039, 22.312], [4.482, 6.126, 24.197], [8.055, 10.502, 20.432], [3.156, 1.234, 23.959], [2.258, 6.461, 20.928], [6.909, 7.645, 14.358], [5.483, 4.268, 18.351], [2.665, 1.201, 18.606], [7.872, 6.367, 18.924], [10.033, 10.152, 20.27], [2.771, 3.229, 14.358], [0.366, 10.121, 15.05], [2.799, 6.399, 13.237], [8.799, 4.483, 14.988], [9.964, 7.912, 18.412], [4.501, 8.594, 19.31], [10.257, 4.878, 16.481], [9.325, 1.016, 16.25], [7.983, 3.46, 19.918], [0.46, 6.808, 12.234], [7.148, 7.189, 16.355], [5.304, 2.684, 20.425], [5.642, 1.579, 13.663], [9.398, 6.65, 13.692], [0.934, 2.104, 20.69], [6.69, 10.413, 14.664], [10.725, 1.365, 18.148]]}, "run_times": ["melt and quench of 2 cells with the learned potential PET-MAD, 64 runs (166 atoms): 2,127 to 7,478 s each on 4 vCPUs (AMD EPYC, Intel Xeon).", "r²SCAN relaxation, 128 runs (166 atoms): 109 to 1,569 s each on 16 vCPUs (AMD EPYC, Intel Xeon).", "HSE06 single point, 4 runs (166 atoms): 486 to 1,029 s each on 16 vCPUs (AMD EPYC, Intel Xeon)."]}